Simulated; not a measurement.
{"property": "binding energies and charge levels of a defect pair", "host": "crystalline InGaZnO₄, with Ga and Zn ordered in rows", "formula": "InGaZnO4", "space_group": "P2/m", "defect": "N on a site of O next to a vacancy of Zn", "symbol": "N_O–v_Zn", "method": "The defects' values and the gaps are calculated by DFT, and not measured. The main ones are the hybrid HSE06's, with PBE0's and r²SCAN's beside them where those were obtained. The program is the DFT code (and for some runs version 0.2.0), a plane-wave PAW code, at 420 eV, with one mean-value k-point in each supercell. In every functional the cell is held at r²SCAN's lattice, and the host's sites and the distances between them are r²SCAN's. At each charge r²SCAN relaxed many starts in the small cell (sites, bonds made or broken, spins and random moves), and the best of those in the main cell. HSE06 then relaxed the best few at the charges that might be stable, with further starts where a carrier might settle on one atom. PBE0, whose gap is wider, relaxed HSE06's lowest states again. Charged cells have Kumagai and Oba's correction (Phys. Rev. B 89, 195205), by our own code, with the static permittivity. Band edges are the perfect crystal's in the same functional, a hybrid's from a coarse mesh plus r²SCAN's change to a fine one, and they aren't shifted to the measured gap. As a check of the size, r²SCAN's lowest structures were relaxed again in the large cell. There is no spin–orbit coupling, dispersion term or vibrational energy. Each run's spin is collinear and fixed. Open shells with no net spin were tried only on dangling bonds in a covalent crystal, or where some moments had turned over by themselves. Holes on separate anions were mostly tried only with parallel spins, so their net spin is undecided.", "known_error": "Against 60 measured levels of pairs, most of them in Si and none a deep one in an oxide, this method's HSE06 missed by 0.09 eV on average and by at most 0.42, so close levels or spins may be in the wrong order, and 14 of the 60 came out metastable or at or beyond a band's edge. Against 18 measured binding energies HSE06 missed by 0.21 eV on average and by at most 0.74, nearly always binding too strongly. Other functionals' values weren't checked against measurements. Levels in wide-gap oxides and nitrides are probably less sure, since they move with the share of exact exchange. The large cell moved about 95% of r²SCAN's levels and bindings by 0.09 eV or less, though it tends to move a layered host's further. Searching 61 defects again, with three times the random moves, found a lower state in HSE06 for 5 of them, by 0.2 to 0.5 eV, and at 7 of 183 stable charges.", "definitions": "The two parts are nearest neighbours of their kinds of site, and an interstitial lies beside its partner or on an atom beside it. A binding energy is the separate parts' energy less the pair's, so it's positive where they attract. At a fixed charge the parts share it in the cheapest way that their counted states allow, which may leave a hole (h⁺) or an electron (e⁻) to the crystal. At a given Fermi level each has its own stable charge, and electrons come and go at that level. A neutral defect is the lowest of its neutral state and its charged ones with their carriers given to the crystal, at the band's edge or self-trapped. Each charge has the lowest sites, shape and spin that were found for it, so a level may join states on unlike sites. Levels are thermodynamic. Stable charges, structures and unlabelled values are HSE06's. A level at or just beyond an edge is of a localised state, and may lie inside the real gap, above all where HSE06's is too narrow. Another functional's values are for the same charges, from its own valence band, and may lie outside its own gap. They're left out where no such state was obtained in it, or its lowest isn't counted. A state isn't counted if a carrier has over 30% of its weight spread on the far half of the atoms, so shallow, hydrogen-like levels are missing, and such a donor or acceptor shows as charged across the gap. Nor is one in which the host breaks down at an extreme charge, by joining its anions with more holes than the parts bring or by further atoms leaving their sites, though most that have a milder charge's shape do count, as do most pairs with v_O at +2. Such states weren't searched in full. A state's energy is its cell's less the perfect cell's, with its electrons exchanged at the valence band's top and no reservoir for its atoms. Its nearest atoms are in Å from its middle. An atom's moment is the spin in its share of the cell, which can be a neighbour's dangling bond's. A small v is a vacancy.", "notes_with_values_in_HSE06_unless_they_name_another_method": ["Some of these results are doubtful; see the notes after them."], "band_gap_eV": {"HSE06": 2.98, "PBE0": 3.68, "r2SCAN": 1.78}, "binding_energies": {"at_fixed_charge": [{"reaction": "N_O(+4) + v_Zn(+1) → N_O–v_Zn(+5)", "binding_eV": {"HSE06": 3.53, "r2SCAN": 3.61}}, {"reaction": "N_O(+4) + v_Zn(-1) → N_O–v_Zn(+3)", "binding_eV": {"HSE06": 5.08, "PBE0": 5.09, "r2SCAN": 4.82, "r2SCAN_in_the_large_cell": 5.05}}, {"reaction": "N_O(+4) + v_Zn(-2) → N_O–v_Zn(+2)", "binding_eV": {"HSE06": 4.58, "PBE0": 4.59, "r2SCAN": 4.68, "r2SCAN_in_the_large_cell": 4.93}}, {"reaction": "N_O(0) + v_Zn(+1) → N_O–v_Zn(+1)", "binding_eV": {"HSE06": 3.25, "r2SCAN": 3.14}}, {"reaction": "N_O(0) + v_Zn(-2) → N_O–v_Zn(-2)", "binding_eV": {"HSE06": 0.14, "PBE0": 0.14, "r2SCAN": 0.1, "r2SCAN_in_the_large_cell": 0.12}}], "by_fermi_level_in_HSE06": [{"fermi_level": "the valence band's top", "reaction": "N_O(+5) + v_Zn(+1) + e⁻ → N_O–v_Zn(+5)", "doubt": "Undecided, since in HSE06 it would move by -0.7 eV with the rearranged states that aren't counted.", "binding_eV": {"HSE06": 3.34}}, {"fermi_level": "mid-gap", "reaction": "N_O(0) + v_Zn(-2) → N_O–v_Zn(+3) + 5 e⁻", "binding_eV": {"HSE06": 2.92}}, {"fermi_level": "the conduction band's bottom", "reaction": "N_O(-1) + v_Zn(-2) → N_O–v_Zn(-2) + e⁻", "binding_eV": {"HSE06": -0.73}}], "between_neutral_defects_in_HSE06": {"binding_eV": {"HSE06": 2.21}, "with_their_carriers_in_the_crystal": []}}, "stable_charges_in_HSE06": [5, 3, 2, 1, -2], "charge_transition_levels": [{"transition": "(+5/+3)", "above_valence_band_eV": {"HSE06": 0.47, "PBE0": 0.85, "r2SCAN": -0.54, "r2SCAN_in_the_large_cell": -0.52}, "below_conduction_band_in_HSE06_eV": 2.51}, {"transition": "(+3/+2)", "above_valence_band_eV": {"HSE06": 1.61, "PBE0": 1.99, "r2SCAN": 0.65, "r2SCAN_in_the_large_cell": 0.64}, "below_conduction_band_in_HSE06_eV": 1.37}, {"transition": "(+2/+1)", "above_valence_band_eV": {"HSE06": 1.92, "PBE0": 2.31, "r2SCAN": 0.85, "r2SCAN_in_the_large_cell": 0.86}, "below_conduction_band_in_HSE06_eV": 1.06}, {"transition": "(+1/-2)", "above_valence_band_eV": {"HSE06": 2.24, "PBE0": 2.62, "r2SCAN": 1.23, "r2SCAN_in_the_large_cell": 1.22}, "below_conduction_band_in_HSE06_eV": 0.75}], "levels_of_metastable_charges_between": [{"transition": "(+5/+4)", "above_valence_band_eV": {"HSE06": 1.07, "r2SCAN": 0.1}, "below_conduction_band_in_HSE06_eV": 1.91}, {"transition": "(+1/0)", "above_valence_band_eV": {"HSE06": 2.31, "r2SCAN": 1.38}, "below_conduction_band_in_HSE06_eV": 0.67}, {"transition": "(0/-1)", "above_valence_band_eV": {"HSE06": 2.96, "r2SCAN": 1.58}, "below_conduction_band_in_HSE06_eV": 0.02}, {"transition": "(-1/-2)", "above_valence_band_eV": {"HSE06": 1.44, "r2SCAN": 0.73}, "below_conduction_band_in_HSE06_eV": 1.55}], "levels_at_or_just_beyond_an_edge_in_HSE06": [{"transition": "(-2/-3)", "above_valence_band_eV": {"HSE06": 3.24, "PBE0": 3.64, "r2SCAN": 2.37, "r2SCAN_in_the_large_cell": 2.37}, "below_conduction_band_in_HSE06_eV": -0.26, "below_conduction_band_in_PBE0_eV": 0.04}], "parts_alone": {"N_O": {"stable_charges_in_HSE06": [5, 4, 0, -1], "charge_transition_levels": [{"transition": "(+5/+4)", "above_valence_band_eV": {"HSE06": 0.19, "PBE0": 0.57, "r2SCAN": -0.74, "r2SCAN_in_the_large_cell": -0.77}, "below_conduction_band_in_HSE06_eV": 2.79}, {"transition": "(+4/0)", "above_valence_band_eV": {"HSE06": 1.05, "PBE0": 1.43, "r2SCAN": -0.01, "r2SCAN_in_the_large_cell": -0.07}, "below_conduction_band_in_HSE06_eV": 1.94}, {"transition": "(0/-1)", "above_valence_band_eV": {"HSE06": 2.12, "PBE0": 2.51, "r2SCAN": 1.29, "r2SCAN_in_the_large_cell": 1.28}, "below_conduction_band_in_HSE06_eV": 0.86}], "levels_of_metastable_charges_between": [{"transition": "(+4/+3)", "above_valence_band_eV": {"HSE06": 1.47, "PBE0": 1.85, "r2SCAN": 0.23, "r2SCAN_in_the_large_cell": 0.19}, "below_conduction_band_in_HSE06_eV": 1.51}, {"transition": "(+3/+2)", "above_valence_band_eV": {"HSE06": 1.02, "PBE0": 1.41, "r2SCAN": 0.13, "r2SCAN_in_the_large_cell": -0.02}, "below_conduction_band_in_HSE06_eV": 1.96}, {"transition": "(+2/+1)", "above_valence_band_eV": {"HSE06": 1.25}, "below_conduction_band_in_HSE06_eV": 1.73}, {"transition": "(+1/0)", "above_valence_band_eV": {"HSE06": 0.44}, "below_conduction_band_in_HSE06_eV": 2.54}]}, "v_Zn": {"stable_charges_in_HSE06": [1, -2], "charge_transition_levels": [{"transition": "(+1/-2)", "above_valence_band_eV": {"HSE06": 1.2, "r2SCAN": 0.21}, "below_conduction_band_in_HSE06_eV": 1.78}], "levels_of_metastable_charges_between": [{"transition": "(+1/0)", "above_valence_band_eV": {"HSE06": 1.27}, "below_conduction_band_in_HSE06_eV": 1.72}, {"transition": "(0/-1)", "above_valence_band_eV": {"HSE06": 1.22, "PBE0": 1.6}, "below_conduction_band_in_HSE06_eV": 1.76}, {"transition": "(-1/-2)", "above_valence_band_eV": {"HSE06": 1.11, "PBE0": 1.49, "r2SCAN": 0.51, "r2SCAN_in_the_large_cell": 0.51}, "below_conduction_band_in_HSE06_eV": 1.88}]}}, "states": [{"method": "HSE06", "charge": 5, "stable_for_fermi_levels_eV": [0.0, 0.47], "net_spin_μB": 0, "structure": "One O lies between the sites, with 1 N at 1.22 Å, 3 O at 2.14 to 2.73 Å and 1 Zn at 2.47 Å. One O lies between the sites, with 1 N at 1.22 Å, 2 O at 2.14 to 2.16 Å and 1 Zn at 2.41 Å. One N lies 0.49 Å from a 5-fold site of Zn, with 3 O at 1.22 to 1.27 Å. A 4-fold site of O is empty, 2.96 Å from the O, 1.30 Å from the O and 2.28 Å from the N. A 4-fold site of O is empty, 1.32 Å from the O, 2.95 Å from the O and 2.28 Å from the N. A 4-fold site of O is empty, 1.92 Å from the O, 1.95 Å from the O and 1.82 Å from the N.", "energy_eV": {"HSE06": 3501.973}, "of_which_Kumagai_Oba_correction_eV": 2.679, "nearest_atoms": ["O -0.38 1.01 0.03", "O 0.68 -0.84 0.00", "N 0.65 0.37 -0.16", "O 1.71 1.00 -0.47", "Ga -3.27 0.02 -0.45", "Ga -1.62 -2.87 -0.39", "Zn 2.06 -2.79 -0.27", "Zn -1.38 3.24 -0.38", "O -1.22 -2.59 -2.30", "O -2.82 0.22 -2.32", "Ga 0.25 -1.70 -3.05", "In -1.50 1.21 2.64", "Ga -1.35 1.09 -3.08", "In 2.09 1.23 2.82", "O 1.75 -2.66 -2.47", "In 0.31 -1.93 2.93", "O -1.44 2.87 -2.51", "O 0.18 0.11 -2.66", "O -1.33 -0.73 3.40", "O 0.27 2.00 3.58", "O 1.94 -0.72 3.59", "O -1.39 3.04 1.56", "O -2.99 0.20 1.38", "O 1.89 -2.73 1.68", "O -1.34 -2.73 1.44"]}, {"method": "HSE06", "charge": 4, "stable_for_fermi_levels_eV": null, "net_spin_μB": 1, "structure": "One N lies between the sites, with 3 O at 1.29 to 1.32 Å. A 4-fold site of O is empty, 2.97 Å from the N. A 5-fold site of Zn is empty, 1.04 Å from the N. The two empty sites are 1.98 Å apart. Of the host's other atoms, these have drawn apart: Ga–O from 1.87 to 2.54 Å and O–Ga from 1.89 to 2.57 Å. Its largest moments, in μB, are 0.51 on N, 0.18 on O, 0.12 on O and 0.12 on O.", "energy_eV": {"HSE06": 3503.046}, "of_which_Kumagai_Oba_correction_eV": 1.684}, {"method": "HSE06", "charge": 3, "stable_for_fermi_levels_eV": [0.47, 1.61], "net_spin_μB": 0, "structure": "One O lies between the sites, with 1 N at 1.21 Å, 2 O at 2.11 to 2.62 Å, 1 In at 2.59 Å and 1 Ga at 2.70 Å. One N lies between the sites, with 2 O at 1.21 to 1.27 Å. A 4-fold site of O is empty, 1.55 Å from the O and 2.62 Å from the N. A 5-fold site of Zn is empty, 1.19 Å from the O and 1.12 Å from the N. A 4-fold site of O is empty, 1.62 Å from the O and 1.36 Å from the N. Those two atoms are 1.21 Å apart.", "energy_eV": {"HSE06": 3502.91}, "of_which_Kumagai_Oba_correction_eV": 0.827, "nearest_atoms": ["O -0.41 0.04 0.07", "N 0.46 -0.79 0.22", "O 0.49 -1.73 -0.63", "O 2.30 0.98 -0.90", "Ga -2.99 -0.22 -0.69", "Zn -1.07 3.04 -0.67", "In -1.21 0.96 2.36", "O -2.57 -0.01 -2.60", "O 0.41 -0.13 -2.95", "Ga -1.08 0.86 -3.35", "In 2.36 0.98 2.47", "In 0.59 -2.13 2.51", "O -1.16 2.64 -2.76", "O -1.03 -0.97 3.17", "O -2.80 -0.06 1.16", "O 0.55 1.75 3.32", "O 2.16 -0.96 3.38", "O -1.10 -2.96 1.21", "Zn 2.30 -2.95 -0.57", "Ga -1.26 -3.03 -0.70", "O -1.09 2.77 1.26", "O 2.22 -2.95 1.41"]}, {"method": "HSE06", "charge": 2, "stable_for_fermi_levels_eV": [1.61, 1.92], "net_spin_μB": 1, "structure": "One O lies between the sites, with 1 N at 1.29 Å, 2 O at 2.22 to 2.62 Å, 1 In at 2.33 Å and 1 Ga at 2.64 Å. One N lies between the sites, with 2 O at 1.29 to 1.38 Å and 1 In at 2.33 Å. A 4-fold site of O is empty, 1.62 Å from the O and 2.74 Å from the N. A 5-fold site of Zn is empty, 1.30 Å from the O and 1.31 Å from the N. A 4-fold site of O is empty, 1.54 Å from the O and 1.29 Å from the N. Those two atoms are 1.29 Å apart. Its largest moments, in μB, are 0.58 on N and 0.26 on O.", "energy_eV": {"HSE06": 3504.519}, "of_which_Kumagai_Oba_correction_eV": 0.276, "nearest_atoms": ["O -0.44 0.07 0.14", "N 0.44 -0.86 0.32", "O 0.43 -1.80 -0.69", "Ga -2.91 -0.21 -0.73", "O 2.36 1.01 -0.98", "Zn -1.05 3.03 -0.73", "In -1.18 0.93 2.18", "O -2.54 0.01 -2.66", "In 0.57 -2.08 2.31", "In 2.36 0.98 2.40", "Ga -1.05 0.87 -3.40", "O 0.45 -0.10 -3.04", "O -1.14 2.66 -2.82", "O -2.87 -0.07 1.13", "O -1.04 -0.96 3.13", "O 0.55 1.76 3.25", "O 2.15 -0.96 3.32", "O -1.17 -3.00 1.19", "Ga -1.17 -2.96 -0.73", "Zn 2.24 -2.88 -0.66", "O 2.27 -2.96 1.33", "O -1.09 2.81 1.19"], "next_state_found": {"method": "HSE06", "higher_by_eV": {"HSE06": 0.67}, "net_spin_μB": 1, "structure": "One O lies between the sites, with 1 N at 1.13 Å, 6 O at 2.63 to 3.29 Å, 3 In at 2.96 to 3.18 Å, 1 Zn at 3.29 Å and 1 Ga at 3.31 Å. One N lies 0.90 Å from a 4-fold site of O, with 1 O at 1.13 Å. A 5-fold site of Zn is empty, 1.03 Å from the O and 1.25 Å from the N. A 4-fold site of O is empty, 1.12 Å from the O and 2.19 Å from the N. The two empty sites are 1.98 Å apart. Those two atoms are 1.13 Å apart. Of the host's other atoms, these have drawn together: O–In from 3.38 to 2.43 Å. Its largest moments, in μB, are 0.56 on N and 0.34 on O."}}, {"method": "HSE06", "charge": 1, "stable_for_fermi_levels_eV": [1.92, 2.24], "net_spin_μB": 2, "structure": "One O lies between the sites, with 1 N at 1.22 Å, 1 In at 2.39 Å, 4 O at 2.82 to 2.93 Å, 1 Ga at 2.92 Å and 1 Zn at 2.93 Å. One N lies 0.62 Å from a 4-fold site of O, with 1 O at 1.22 Å, 1 Ga at 2.13 Å and 1 Zn at 2.22 Å. A 5-fold site of Zn is empty, 1.32 Å from the O and 1.60 Å from the N. A 4-fold site of O is empty, 1.23 Å from the O and 2.45 Å from the N. The two empty sites are 1.98 Å apart. Those two atoms are 1.22 Å apart. Its largest moments, in μB, are 1.07 on N and 0.66 on O.", "energy_eV": {"HSE06": 3506.442}, "of_which_Kumagai_Oba_correction_eV": -0.003, "nearest_atoms": ["O 0.18 -0.09 -0.27", "N 0.89 -0.46 0.66", "O -0.45 2.32 1.23", "O -2.33 -0.77 1.09", "Ga 2.84 0.37 0.83", "Zn 1.10 -2.66 0.80", "In -2.32 -0.77 -2.29", "In -0.52 2.35 -2.27", "In 1.25 -0.76 -2.30", "O -0.40 0.31 3.21", "O 1.05 1.20 -3.05", "O -2.10 1.17 -3.20", "O -0.55 -1.56 -3.18", "O 2.84 0.28 -1.10", "O 1.15 -2.61 -1.19", "Ga 1.12 -0.64 3.52", "O 2.64 0.22 2.86"], "next_state_found": {"method": "HSE06", "higher_by_eV": {"HSE06": 0.13}, "net_spin_μB": 2, "structure": "One N lies between the sites, with 1 O at 1.25 Å and 1 In at 2.37 Å. A 5-fold site of Zn is empty, 1.31 Å from the N. A 4-fold site of O is empty, 1.26 Å from the N. The two empty sites are 1.98 Å apart. Its largest moments, in μB, are 1.38 on N and 0.42 on O."}}, {"method": "HSE06", "charge": 0, "stable_for_fermi_levels_eV": null, "net_spin_μB": 1, "structure": "One O lies between the sites, with 1 N at 1.32 Å, 1 In at 2.21 Å, 2 O at 2.77 to 2.78 Å and 2 Ga at 2.80 Å. One N lies 0.45 Å from a 4-fold site of O, with 1 O at 1.32 Å and 2 Ga at 1.98 to 1.99 Å. A 5-fold site of Zn is empty, 1.47 Å from the O and 1.86 Å from the N. A 4-fold site of O is empty, 1.26 Å from the O and 2.58 Å from the N. The two empty sites are 1.98 Å apart. Those two atoms are 1.32 Å apart. Its largest moments, in μB, are 0.62 on N and 0.28 on O.", "energy_eV": {"HSE06": 3508.753}, "of_which_Kumagai_Oba_correction_eV": 0}, {"method": "HSE06", "charge": -1, "stable_for_fermi_levels_eV": null, "net_spin_μB": 0, "structure": "One O lies between the sites, with 1 N at 1.48 Å and 1 In at 2.09 Å. One N lies 0.30 Å from a 4-fold site of O, with 1 O at 1.48 Å and 2 Ga at 1.92 to 1.93 Å. A 5-fold site of Zn is empty, 1.47 Å from the O and 1.82 Å from the N. A 4-fold site of O is empty, 1.21 Å from the O and 2.68 Å from the N. The two empty sites are 1.98 Å apart. Those two atoms are 1.48 Å apart.", "energy_eV": {"HSE06": 3511.713}, "of_which_Kumagai_Oba_correction_eV": 0.272}, {"method": "HSE06", "charge": -2, "stable_for_fermi_levels_eV": [2.24, 2.98], "net_spin_μB": 1, "structure": "One N lies on a 4-fold site of O, with 2 Ga at 1.91 Å and 1 Zn at 1.95 Å. A 5-fold site of Zn is empty, 2.44 Å from the N. Its largest moments, in μB, are 0.90 on N.", "energy_eV": {"HSE06": 3513.149}, "of_which_Kumagai_Oba_correction_eV": 0.815, "nearest_atoms": ["N -0.04 -0.02 -1.22", "Ga -1.68 0.95 -1.20", "Ga -0.01 -1.93 -1.21", "Zn 1.65 0.95 -1.22", "O 0.07 0.05 3.26", "O -1.80 1.00 0.76", "O -0.03 -2.06 0.76", "O 1.90 1.09 0.91", "O -1.66 0.97 -3.26", "O 0.01 -1.92 -3.27", "O 1.66 0.96 -3.34"], "next_state_found": {"method": "HSE06", "higher_by_eV": {"HSE06": 0.31}, "net_spin_μB": 1, "structure": "One N lies on a 4-fold site of O, with 2 Ga at 1.89 Å and 1 Zn at 2.07 Å. A 5-fold site of Zn is empty, 2.11 Å from the N. Its largest moments, in μB, are 0.87 on N."}}, {"method": "HSE06", "charge": -3, "stable_for_fermi_levels_eV": null, "net_spin_μB": 0, "structure": "One N lies 0.44 Å from a 4-fold site of O, with 2 Ga at 1.87 Å, 1 Zn at 1.94 Å and 1 In at 2.27 Å. A 5-fold site of Zn is empty, 2.78 Å from the N.", "energy_eV": {"HSE06": 3516.392}, "of_which_Kumagai_Oba_correction_eV": 1.629}], "search": {"charges_tried": [-5, -4, -3, -2, -1, 0, 1, 2, 3, 4, 5, 6, 7], "r2SCAN_relaxations_in_the_small_cell": 864, "r2SCAN_relaxations_in_the_main_cell": 75, "HSE06_relaxations": 34}, "host_crystal": {"lattice": "relaxed in r²SCAN", "primitive_cell_Å": ["6.6339 0.0247 0.0277", "-1.6478 2.8541 0.0000", "1.6985 0.9806 8.6079"], "atoms_Å": ["Ga 1.6543 2.8578 0.0470", "In 1.6927 2.8800 5.5759", "Ga 0.0327 1.9216 2.4968", "O 1.6350 2.8467 2.2002", "O 0.0520 1.9327 0.3436", "O 6.6606 1.9428 4.4664", "O 5.0066 0.9878 6.7130", "Zn 1.6929 0.9774 8.5639", "In 5.0097 2.8923 5.5897", "Zn 3.3403 1.9285 2.5878", "O 5.0529 2.9173 2.3209", "O 3.2680 1.8868 0.2505", "O 3.3670 1.9440 4.5695", "O 1.6662 0.9620 6.5822"], "static_permittivity_in_r2SCAN_xx_yy_zz": [9.2, 9.1, 17.2], "supercells": {"small": {"atoms": 84, "nearest_image_Å": 9.9}, "main": {"atoms": 168, "nearest_image_Å": 13.2, "matrix": [[-2, -3, 1], [0, 3, -1], [-1, -3, -1]], "k_point": [0.147, 0.187, -0.292]}, "large": {"atoms": 336, "nearest_image_Å": 17.3}}}, "notes_on_the_results": {"notes_with_values_in_HSE06_unless_they_name_another_method": ["N_O–v_Zn(+5) has more of the host's atoms off their sites than at -3, so its further carriers may be held by the rearranged host as much as by the defect.", "N_O–v_Zn(+5) has a charge correction of 2.7 eV, so its energy is less sure.", "N_O–v_Zn(+5) fits a point charge poorly, so its correction may be off by 0.3 eV, by a rough estimate.", "N_O–v_Zn(+3) is metastable: in r²SCAN the same atoms are 0.12 eV lower as another defect, which isn't counted and wasn't itself searched. There: One N lies 0.82 Å from a 5-fold site of Zn, with 2 O at 1.25 to 1.27 Å. A 4-fold site of O is empty, 1.94 Å from the N.", "N_O–v_Zn(+3) has more of the host's atoms off their sites than at -3, so its further carriers may be held by the rearranged host as much as by the defect.", "N_O–v_Zn(+2) is metastable: in r²SCAN the same atoms are 0.28 eV lower as another defect, which isn't counted and wasn't itself searched. There: One N lies 0.89 Å from a 5-fold site of Zn, with 2 O at 1.37 Å. A 4-fold site of O is empty, 1.91 Å from the N. Its largest moments, in μB, are 0.68 on N, 0.13 on O and 0.10 on O.", "N_O–v_Zn(+2) has more of the host's atoms off their sites than at -3, so its further carriers may be held by the rearranged host as much as by the defect.", "N_O–v_Zn(+1) has more of the host's atoms off their sites than at -3, so its further carriers may be held by the rearranged host as much as by the defect.", "N_O–v_Zn(0) has more of the host's atoms off their sites than at -3, so its further carriers may be held by the rearranged host as much as by the defect.", "N_O–v_Zn(-3) is metastable: in r²SCAN the same atoms are 0.29 eV lower as another defect, which isn't counted and wasn't itself searched. There: One N lies on a 4-fold site of O, with 3 Ga at 1.87 to 1.91 Å and 1 Zn at 2.19 Å. One Ga lies on a 5-fold site of Zn, with 4 O at 1.87 to 2.10 Å and 1 N at 1.91 Å. A 5-fold site of Ga is empty, 4.01 Å from the N and 3.05 Å from the Ga. Those two atoms are 1.91 Å apart.", "In r²SCAN, at some Fermi levels, the atoms of N_O–v_Zn are lower as another defect of charge +2, which isn't counted. There: One N lies 0.89 Å from a 5-fold site of Zn, with 2 O at 1.37 Å. A 4-fold site of O is empty, 1.91 Å from the N. Its largest moments, in μB, are 0.68 on N, 0.13 on O and 0.10 on O.", "N_O(+5) moves, in r²SCAN, by +0.27 eV in the large cell, so its energy isn't converged with the size.", "N_O(+5) has a charge correction of 3.1 eV, so its energy is less sure.", "N_O(+5) fits a point charge poorly, so its correction may be off by 0.3 eV, by a rough estimate.", "N_O(+4) moves, in r²SCAN, by +0.24 eV in the large cell, so its energy isn't converged with the size.", "N_O(+4) fits a point charge poorly, so its correction may be off by 0.2 eV, by a rough estimate.", "v_Zn(+1) has more of the host's atoms off their sites than at -2, so its further carriers may be held by the rearranged host as much as by the defect.", "v_Zn(+1) wasn't searched in full, and its shape wasn't carried to further charges or to pairs, so a pair's binding against it may be too weak.", "v_Zn(0) has more of the host's atoms off their sites than at -2, so its further carriers may be held by the rearranged host as much as by the defect.", "v_Zn(+2) has a state in which atoms of the host have joined or left their sites to take the further holes, which isn't counted. It would lie under the less positive charges for a Fermi level below 0.72 eV."]}, "run_times": ["search of many r²SCAN relaxations, four at a time, in the small cell, 17 runs (83 to 84 atoms): 708 to 4,282 s each on 16 vCPUs (AMD EPYC).", "r²SCAN relaxation, in the main cell, 82 runs: 74 to 503 s each on 8 vCPUs (AMD EPYC, Intel Xeon).", "HSE06 band edges, in the primitive cell (14 atoms): 20 s on 32 vCPUs (AMD EPYC).", "r²SCAN band edges, in the primitive cell, 2 runs (14 atoms): 8 to 75 s each on 32 vCPUs (AMD EPYC).", "HSE06 relaxation, in the main cell, 35 runs: 7 to 35 s each on one H100.", "r²SCAN relaxation, in the large cell: 64 s on 32 vCPUs (AMD EPYC).", "r²SCAN relaxation, in the large cell, 6 runs: 7 to 13 s each on one H100.", "PBE0 relaxation, in the main cell, 7 runs: 7 to 9 s each on one H100.", "PBE0 band edges, in the primitive cell (14 atoms): 19 s on 32 vCPUs (AMD EPYC)."]}